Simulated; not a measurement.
{"formula": "LaAgIn6", "space_group": "P4/mmm", "property": "electric field gradients and quadrupole couplings", "method": {"name": "r²SCAN", "program": "dft", "known_error": "In our tests on 74 crystals, 83 quadrupole couplings of various elements lay typically 10% from the measured ones, and within 25% four times in five, though small ones can be far off."}, "notes": ["The gradients are for atoms at rest. Vzz is the tensor's principal value of largest size. A coupling is the size of eQVzz/h, for the isotope's tabulated quadrupole moment Q (Stone, IAEA, INDC(NDS)-0833, 2021). A site's number counts its element's sites in the structure's order.", "Spin–orbit coupling is left out, which can move the gradients at and beside In. In our tests it moved some heavy elements' by next to nothing, and Bi's in Bi₂Se₃ by over half."], "caution": "Some of these results are doubtful; see the notes after them.", "structure": {"cell": {"a": 4.947, "c": 8.615}, "sites": [["La", "1a", 0, 0, 0], ["Ag", "1b", 0, 0, 0.5], ["In", "2h", 0.5, 0.5, 0.1558], ["In", "4i", 0, 0.5, 0.3279]], "relaxed_in": "r²SCAN", "starting_structure": "a guess, made by putting other elements into a known structure and scaling its cell"}, "values": {"sites": {"La": {"Vzz_1e21_V_per_m2": 0.9, "asymmetry": 0.0, "isotope": "139La", "quadrupole_coupling_size_MHz": 4.46, "highest_NQR_line_MHz": 0.956}, "Ag": {"Vzz_1e21_V_per_m2": 1.82, "asymmetry": 0.0}, "In1": {"Vzz_1e21_V_per_m2": -4.39, "asymmetry": 0.0, "Vzz_axis": "along c (towards a neighbouring In)", "isotope": "115In", "quadrupole_coupling_size_MHz": 82.0, "highest_NQR_line_MHz": 13.7}, "In2": {"Vzz_1e21_V_per_m2": -7.15, "asymmetry": 0.67, "Vzz_axis": "along c (towards a neighbouring In)", "isotope": "115In", "quadrupole_coupling_size_MHz": 133, "highest_NQR_line_MHz": 21.4}}}, "ground_state": {"method": "r²SCAN", "program": "dft", "energy_above_hull_meV_per_atom": 43, "magnetic_order": "none"}, "notes_on_the_results": {"notes": ["By Löwdin's projections, In1's p orbital along the axis of Vzz holds 0.77 electrons, and the two across it 0.76 each on average; In2's p orbital along the axis of Vzz holds 0.75 electrons, and the two across it 0.66 each on average. These counts move charge from anions to cations, so they compare only between sites with like neighbours, and to about 0.03 electron. In our tests an imbalance of under 0.2 electron followed the gradient poorly.", "At La and Ag, a coarser mesh of k-points may change the gradient by up to a quarter, or by 0.04 × 10²¹ V/m² where it is small."]}, "run_times": {"this_property": ["r²SCAN single point with electric field gradients (8 atoms, 1,960 k-points): 15 s on 16 vCPUs (AMD EPYC).", "r²SCAN single point with electric field gradients (8 atoms, 968 k-points): 27 s on 4 vCPUs (AMD EPYC).", "r²SCAN single point (8 atoms, 392 k-points): 16 s on 4 vCPUs (AMD EPYC).", "Together these used 6.9 vCPU-minutes."]}}